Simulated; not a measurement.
{"formula": "NiAl2Cl8", "space_group": "C2/c", "property": "lattice thermal conductivity", "of": {"temperature_K": 300}, "method": {"name": "the phonons' Boltzmann equation with three-phonon, four-phonon and isotope scattering but none by spins, and wave-like tunnelling between branches, on forces from r²SCAN+U+rVV10", "program": "The DFT code, phono3py 4.13 and FourPhonon 1.3, with our own scripts for the force constants", "known_error": "In our test of r²SCAN+rVV10 near 300 K on 14 crystals of layers or chains, and none of molecules, it was typically a factor of 1.4 from the measured value, and mostly too high. None of those was a metal or a magnet, or held hydrogen."}, "notes": ["The crystal is taken as perfectly ordered, and any mixing of its elements on one kind of site, as in a solid solution, would usually lower the conductivity, and greatly if their masses differ widely.", "The conductivity is a mean over directions, for the perfect lattice as it is at 0 K, whether or not that survives to this temperature.", "The force constants were fitted to the forces in 70 randomly displaced supercells, with Born charges found by perturbation theory with PBEsol+U, on the crystal as relaxed in that, with a U of 6.2 eV on Ni.", "The forces are those of the antiferromagnetic state that was calculated, at 0 K. Heat that the spins carry is left out, and so is their scattering of phonons. That scattering would lower the lattice's part, above all where the spins are disordered. In our test at 300 K, MnF₂, MnO and MnTe, and NiO and Fe₂O₃ with a U, came out at 0.7 to 1.4 times their measured conductivities, but Cr₂O₃ at 3.4 times.", "The strongest bonds set the cubic forces' share, which says little of a loosely held atom.", "The carriers' medians are weighted by the heat that each mode carries, and that of the free path needn't be the product of the other two. These medians follow whichever modes still carry the heat, so more scattering can raise them.", "The carriers' speed along a direction is only its part that way, and the figures that name no direction are of the mean.", "Branches are counted from the lowest at each wavevector.", "The phonons' mesh has 270 wavevectors, and a listed mode's share of the heat is that of all its equivalent wavevectors together. The modes nearest Γ also stand for the longer waves that the mesh misses, so their shares, and those of the lowest frequencies, depend on the mesh. The four-phonon rates are sampled at random, so the lifetime and share of a mode that is scattered mostly that way can be far off.", "Tunnelling between branches is in the conductivity, and is left out of the shares of the heat and of the medians.", "An element's sites are numbered in the order in which the structure lists them.", "The heat capacity and the diffusivity too are the vibrations' alone.", "Wavevectors q are in the reciprocal axes of the conventional cell.", "The remaining notes are on the crystal's structure and ground state.", "In our tests on five chlorides and bromides, the gap in r²SCAN with a U was up to 1.5 eV too narrow.", "r²SCAN+U+rVV10 can choose the wrong magnetic order, or give one to a crystal that really has none."], "caution": "The crystal's structure or ground state is in some doubt; see the notes after the results.", "values": {"conductivity_W_per_m_K": 0.89, "conductivity_by_axis_W_per_m_K": {"a": 1.0, "b": 0.54, "c": 1.8}, "principal_conductivities_W_per_m_K": [0.39, 0.54, 1.8], "isotopically_pure_conductivity_W_per_m_K": 0.9, "conductivity_in_100_nm_grains_W_per_m_K": 0.78, "conductivity_by_axis_within_one_100_nm_grain_W_per_m_K": {"a": 0.87, "b": 0.46, "c": 1.5}, "frequency_below_which_heat_is_carried_in_100_nm_grains_cm-1": {"50%": 38, "90%": 150}, "percent_of_heat_by_the_lowest_three_branches_in_100_nm_grains": 62, "lattice_thermal_diffusivity_mm2_per_s": 0.59, "isochoric_heat_capacity_MJ_per_m3_K": 1.51, "heat_carriers": {"median_free_path_nm": 10, "median_speed_km_per_s": 1.9, "median_lifetime_ps": 5.1, "percent_of_heat_capacity_that_carries_half_the_heat": 1.2}, "heat_carriers_along_the_best_direction": {"median_speed_km_per_s": 1.8, "median_lifetime_ps": 4.4, "percent_of_heat_capacity_that_carries_half_the_heat": 0.89}, "heat_carriers_along_the_worst_direction": {"median_speed_km_per_s": 1.1, "median_lifetime_ps": 6.1, "percent_of_heat_capacity_that_carries_half_the_heat": 0.46}, "frequency_below_which_heat_is_carried_cm-1": {"50%": 32, "90%": 137}, "percent_of_heat_by_frequency_cm-1": {"0 to 50": 68, "50 to 100": 19, "100 to 150": 4, "150 to 200": 2, "200 to 250": 1, "250 to 300": 0, "300 to 350": 0, "350 to 400": 0, "400 to 450": 0, "450 to 500": 3, "over 500": 2}, "percent_of_heat_by_branch": {"1": 19, "2": 20, "3": 27, "4": 3, "5": 10, "6": 2, "7 to 66": 19}, "modes_that_carry_the_most_heat": [{"branch": 3, "at": "q = (1/3, 0, −1/5)", "equivalent_wavevectors": 2, "frequency_cm-1": 29, "speed_km_per_s": 4.2, "lifetime_ps": 13, "percent_of_heat": 3.5}, {"branch": 3, "at": "q = (0, 0, 1/5)", "equivalent_wavevectors": 2, "frequency_cm-1": 28, "speed_km_per_s": 3.9, "lifetime_ps": 13, "percent_of_heat": 3.4}, {"branch": 3, "at": "q = (1/3, 1/9, −1/5)", "equivalent_wavevectors": 4, "frequency_cm-1": 32, "speed_km_per_s": 3.9, "lifetime_ps": 8.0, "percent_of_heat": 3.0}, {"branch": 3, "at": "q = (0, 1/9, 1/5)", "equivalent_wavevectors": 4, "frequency_cm-1": 31, "speed_km_per_s": 3.7, "lifetime_ps": 7.4, "percent_of_heat": 2.7}, {"branch": 3, "at": "q = (0, 1/9, 0)", "equivalent_wavevectors": 2, "frequency_cm-1": 12, "speed_km_per_s": 2.4, "lifetime_ps": 38, "percent_of_heat": 2.1}, {"branch": 2, "at": "q = (0, 1/9, 0)", "equivalent_wavevectors": 2, "frequency_cm-1": 11, "speed_km_per_s": 2.1, "lifetime_ps": 44, "percent_of_heat": 1.9}, {"branch": 1, "at": "q = (1/3, 1/9, −1/5)", "equivalent_wavevectors": 4, "frequency_cm-1": 13, "speed_km_per_s": 1.8, "lifetime_ps": 20, "percent_of_heat": 1.6}, {"branch": 1, "at": "q = (0, 1/9, 1/5)", "equivalent_wavevectors": 4, "frequency_cm-1": 15, "speed_km_per_s": 1.9, "lifetime_ps": 17, "percent_of_heat": 1.6}], "heat_capacity_weighted_anharmonic_linewidth_percent_of_frequency": 3.1, "cubic_forces_at_classical_thermal_displacements_percent_of_harmonic": 19, "four_phonon_percent_of_heat_carrying_phonons_scattering": 16, "tunnelling_percent_of_conductivity": 18}, "structure": {"cell": {"a": 16.759, "b": 7.471, "c": 11.476, "beta": 131.48}, "sites": [["Ni", "4e", 0, -0.0048, 0.25], ["Al", "8f", 0.0874, 0.251, 0.5342], ["Cl", "8f", 0.0721, 0.2248, 0.1924], ["Cl", "8f", 0.0861, 0.2424, 0.7218], ["Cl", "8f", 0.1561, 0.0112, 0.5229], ["Cl", "8f", 0.1628, 0.4877, 0.5546]], "relaxed_in": "r²SCAN+U+rVV10 (U = 2.4 eV on Ni)", "starting_structure": "a calculated one from the Materials Project"}, "ground_state": {"method": "r²SCAN+U+rVV10", "program": "dft", "energy_above_hull_meV_per_atom": 33, "magnetic_order": "antiferromagnetic", "kind_of_order_is_decided_in_this_method": false}, "notes_on_the_results": {"notes": ["The direction of the lowest principal value lies 1° from the normal to b and c.", "Across weak bonds the value is the least sure: in three layered crystals, other random supercells moved it by 11 to 24%, and the ratio of the best direction to the worst by up to 37%. The middle principal value, 0.54, may be too high, since 22% of it is tunnelling between modes, which this method overestimates across weakly bound chains or molecules.", "The conductivity would be 19% higher without four-phonon scattering, and 1% lower in the relaxation-time approximation.", "Our own correction for the longest sound waves, which phono3py's mesh samples poorly, gives 11% of the conductivity.", "The grains' walls are taken to scatter every phonon. The conductivity in grains includes 0.16 W/(m K) of tunnelling, which was calculated again with the walls' scattering added to the modes' widths. The values by axis within one grain include tunnelling.", "Tunnelling isn't calculated again for the mean values without four-phonon scattering and with one isotope of each element, but is held at 0.16 W/(m K).", "By the fitted force constants, the lowest optical mode at Γ is 57 cm⁻¹, with 78% of its kinetic energy on Cl (27% on Cl3 and 25% on Cl4) and 20% on Ni; and the lowest mode of the waves that double the cell, at the zone-boundary point q = (1, 0, 0), is 23 cm⁻¹, moving the atoms mostly along b, with 71% of its kinetic energy on Cl (19% on Cl3 and 18% on Cl4), 15% on Ni and 14% on Al. Under 40 cm⁻¹ the fit can be off by tens of cm⁻¹, and can hide a weak instability. A mode can be low because its atoms are heavy, so these shares needn't show which atom is held most loosely.", "A separate calculation of its harmonic spectrum, by frozen waves, found no imaginary mode at its own wavevectors.", "The remaining notes are on the crystal's structure and ground state.", "Learned potentials relaxed some other structures of this formula and put them higher, and DFT didn't calculate them, so one may still be lower.", "The magnetic order is undecided, since the lowest states are too close to rank with confidence."]}, "run_times": {"this_property": ["Drawing of randomly displaced supercells: 2 s on 4 vCPUs (AMD EPYC).", "r²SCAN+U+rVV10 single point, 74 runs (spin-polarised): from 13 s (66 atoms, 2 k-points) to 64 s (110 atoms, 4 k-points) on 16 vCPUs, summing to 34 min.", "PBEsol+U single point (22 atoms, 18 k-points, spin-polarised): 25 s on 4 vCPUs (AMD EPYC).", "PBEsol+U relaxation, 3 runs (22 atoms, spin-polarised): from 12 s (18 k-points, 2 steps) to 34 s (18 k-points, 9 steps) on 16 vCPUs (AMD EPYC), summing to 77 s.", "PBEsol+U single point with band energies, 2 runs (22 atoms, 72 k-points, spin-polarised): 39 s (bands at 33 k-points) and 43 s (bands at 47 k-points) on 16 vCPUs (AMD EPYC).", "PBEsol+U DFPT permittivity and Born charges with their ground state (22 atoms, 24 k-points, further k-points of its own for the field's response, spin-polarised): 86 s on 16 vCPUs (AMD EPYC).", "phono3py and FourPhonon, phonon Boltzmann transport with three-phonon scattering and randomly sampled four-phonon processes, after a fit of force constants to given forces (22 atoms, 270 three-phonon q-points): 6.2 min on 16 vCPUs (AMD EPYC).", "Together these used 12 vCPU-hours."]}}